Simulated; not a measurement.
{"series": "adsorption of a growth species, as the crystal changes (reaction: InCH₃(g) → InCH₃*; face: (110); cover: none)", "what_changes": "the crystal", "about": "These values are gathered from the members' own records, and the series may have further members that aren't given here. A pair of members is compared in the methods that have both. The methods disagree on it if two put it in opposite orders, each by more than any stated margin, and it's otherwise too close to tell if one is within that margin. Signs are counted likewise. A percentage is null where the mean size is within the margin. Agreement between methods doesn't show that they're right.", "quantities": [{"quantity": "the adsorption energy, in eV", "methods_and_checks": ["Plane-wave PAW DFT on slabs in the DFT code, with no zero-point terms. A learned potential proposed the structures, r²SCAN+rVV10 converged them, and any other method is a single point on those. This sort of step hasn't been checked against measurements. Where 17 of our saddles' energies from the gas were set against experiments, mostly for small molecules on silicon and metals, r²SCAN+rVV10 was off by 0.38 eV on average (70% of their mean size), and too low in 16. On the same structures the error was 0.30 eV (55%) in rev-vdW-DF2, 0.28 eV (51%) in RPBE. RPBE has no dispersion term, so can put a state that dispersion binds, as it does a large adsorbed molecule, far too high. The methods' agreement is therefore also counted without it."], "members": [{"member": "AlSb", "r²SCAN+rVV10": -1.9, "HSE06-D3(BJ)": -1.98, "rev-vdW-DF2": -1.59, "RPBE": -1.12, "ωB97M-V": -1.7}, {"member": "GaAs", "r²SCAN+rVV10": -1.94, "HSE06-D3(BJ)": -2.01, "rev-vdW-DF2": -1.62, "RPBE": -1.09, "ωB97M-V": -1.7}, {"member": "GaSb", "r²SCAN+rVV10": -1.88, "HSE06-D3(BJ)": -1.95, "rev-vdW-DF2": -1.57, "RPBE": -1.07, "ωB97M-V": -1.61}, {"member": "InAs", "r²SCAN+rVV10": -1.81, "HSE06-D3(BJ)": -1.85, "rev-vdW-DF2": -1.52, "RPBE": -1.0, "ωB97M-V": -1.56}, {"member": "InP", "r²SCAN+rVV10": -1.97, "HSE06-D3(BJ)": -2.01, "rev-vdW-DF2": -1.67, "RPBE": -1.14, "ωB97M-V": -1.73}, {"member": "InSb", "r²SCAN+rVV10": -1.68, "HSE06-D3(BJ)": -1.73, "rev-vdW-DF2": -1.41, "RPBE": -0.93, "ωB97M-V": -1.4}], "agreement": {"margin": 0.03, "all methods but RPBE": {"on_each_member's_sign": {"agree": 6, "disagree": 0}, "on_each_pair's_order": {"agree": 11, "disagree": 0, "too_close_to_tell": 4}}, "all methods": {"on_each_member's_sign": {"agree": 6, "disagree": 0}, "on_each_pair's_order": {"agree": 10, "disagree": 0, "too_close_to_tell": 5}}, "HSE06-D3(BJ) against r²SCAN+rVV10": {"on_each_member's_sign": {"agree": 6, "disagree": 0}, "on_each_pair's_order": {"agree": 11, "disagree": 0, "too_close_to_tell": 4}, "mean_difference": -0.0583, "mean_absolute_difference_as_percent_of_the_mean_size": 3.1, "mean_absolute_difference_in_changes_between_members_as_percent_of_their_mean_size": 16.7}, "rev-vdW-DF2 against r²SCAN+rVV10": {"on_each_member's_sign": {"agree": 6, "disagree": 0}, "on_each_pair's_order": {"agree": 12, "disagree": 0, "too_close_to_tell": 3}, "mean_difference": 0.3, "mean_absolute_difference_as_percent_of_the_mean_size": 16.1, "mean_absolute_difference_in_changes_between_members_as_percent_of_their_mean_size": 17.2}, "ωB97M-V against r²SCAN+rVV10": {"on_each_member's_sign": {"agree": 6, "disagree": 0}, "on_each_pair's_order": {"agree": 11, "disagree": 0, "too_close_to_tell": 4}, "mean_difference": 0.247, "mean_absolute_difference_as_percent_of_the_mean_size": 13.2, "mean_absolute_difference_in_changes_between_members_as_percent_of_their_mean_size": 26.9}, "RPBE against r²SCAN+rVV10": {"on_each_member's_sign": {"agree": 6, "disagree": 0}, "on_each_pair's_order": {"agree": 10, "disagree": 0, "too_close_to_tell": 5}, "mean_difference": 0.805, "mean_absolute_difference_as_percent_of_the_mean_size": 43.2, "mean_absolute_difference_in_changes_between_members_as_percent_of_their_mean_size": 34.9}}}]}